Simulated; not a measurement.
{"formula": "MgMn2AsO4", "space_group": "C2/c", "property": "magnetic ground state among collinear orders", "method": {"name": "r²SCAN+U (U = 1.7 eV on Mn)", "program": "dft", "known_error": "On oxides and halides with a U in our tests, it told rightly whether a magnet has a net moment or is an antiferromagnet in 158 of 184, missed measured ordered moments by 0.3 μB on average, and gave an order to 10 of 11 that really have none. Its competing phases and elements may have used one too. Put on one zero, their energies agreed within 0.13 meV per atom in nine of ten, but about one magnetic run in fifty ended in another state."}, "notes": ["The moments are spins alone, and a site's is that within a sphere whose radius is about 0.4 of its atom's shortest bond.", "A label such as Mn1 counts that element's sites, in the structure's order."], "caution": "Some of these results are doubtful; see the notes after them.", "structure": {"cell": {"a": 8.346, "b": 8.669, "c": 6.262, "beta": 125.02}, "sites": [["Mg", "4c", 0.25, 0.25, 0], ["Mn", "4a", 0, 0, 0], ["Mn", "4d", 0.25, 0.25, 0.5], ["As", "4b", 0, 0.5, 0], ["O", "8f", 0.001, 0.2536, -0.0042], ["O", "8f", 0.2098, 0.0096, 0.9025]], "relaxed_in": "r²SCAN+U (U = 1.7 eV on Mn)", "starting_structure": "a calculated one from the Alexandria database"}, "values": {"magnetic_order": "antiferromagnetic", "kind_of_order_is_decided_in_this_method": true, "net_moment_μB_per_formula_unit": 0.0, "site_moments_μB": {"Mn1": [4.08, -4.08], "Mn2": [4.17, -4.17], "As": [0.03, -0.03]}, "list_of_orders": [{"order": "the ground state's order (spins opposed in all of the Mn1–Mn2 pairs at 3.01 Å, all of the Mn1–Mn1 pairs at 3.14 Å and all of the Mn2–Mn2 pairs at 3.49 Å)", "energy_meV_per_magnetic_atom": -32}, {"order": "spins opposed in all of the Mn1–Mn2 pairs at 3.01 Å, none of the Mn1–Mn1 pairs at 3.14 Å and none of the Mn2–Mn2 pairs at 3.49 Å", "energy_meV_per_magnetic_atom": -30}, {"order": "spins opposed in all of the Mn1–Mn2 pairs at 3.01 Å, half of the Mn1–Mn1 pairs at 3.14 Å and half of the Mn2–Mn2 pairs at 3.49 Å", "energy_meV_per_magnetic_atom": -30}, {"order": "parallel spins", "energy_meV_per_magnetic_atom": 0}]}, "ground_state": {"method": "r²SCAN+U", "program": "dft", "energy_above_hull_meV_per_atom": 378}, "notes_on_the_results": {"notes": ["By their coarse meshes of k-points, the list's energies can be several meV off.", "With no atom moved, an order that alternates from cell to cell lies 1.5 meV per Mn lower than the order that the search found.", "Spins are opposed in all of the Mn1–Mn2 pairs at 3.01 Å and in all of the Mn1–Mn1 pairs at 3.13 Å.", "This is the lowest state found from 14 collinear starts. The list's distances and energies, per Mn, are from rougher runs with fewer k-points, on the structure relaxed from parallel spins. With the two compared states relaxed and with the full k-points, this state lies 33 meV per Mn below parallel spins. The list leaves out further states, from −25 up.", "The electrons with a U may settle in several states, and this is the lowest that a search found in this cell.", "The crystal comes out as a metal with its U, which suits insulators: a U favours moments, and an order of charges or orbitals that would open a gap can be missed."]}}